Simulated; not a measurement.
{"formula": "RbK2IrH6", "space_group": "Fm-3m", "property": "phonon spectrum", "method": {"name": "harmonic phonons by finite displacements in r²SCAN", "program": "Our DFT code for the forces and phonopy 4.13 for the interpolation, with our own scripts for the force constants and sums", "known_error": "In our tests of r²SCAN, 11 of 136 crystals with a measured structure had an imaginary mode, and in 7 crystals whose lowest mode was at 20i to 73i cm⁻¹, VASP's lay within 9 cm⁻¹ of it."}, "notes": ["The force constants are from frozen waves at 8 distinct wavevectors, on a superlattice that is at least 24 Å across.", "The LO–TO splitting is from Born charges and ε∞ found by perturbation theory in our DFT code with r²SCAN.", "The zone's boundary is listed only where a wave doubles the cell.", "The dispersion's lines are in the reciprocal axes of the conventional cell, and run from Γ up to the wave that doubles the primitive cell. At ζ = 0 the longitudinal modes have their shift for that direction.", "A negative frequency is an imaginary one.", "The values leave out spin–orbit coupling.", "The remaining notes are on the crystal's structure and ground state.", "The gap in r²SCAN is typically 20 to 30% too narrow, by our tests.", "With spin–orbit coupling a gap in r²SCAN is usually too narrow, so it needn't be nearer the real one than the gap without."], "caution": "Some of these results are doubtful; see the notes after them.", "structure": {"cell": {"a": 8.496}, "sites": [["Rb", "4a", 0, 0, 0], ["K", "8c", 0.25, 0.25, 0.25], ["Ir", "4b", 0.5, 0.5, 0.5], ["H", "24e", 0.3039, 0, 0]], "relaxed_in": "r²SCAN", "starting_structure": "a calculated one from the Alexandria database"}, "values": {"has_imaginary_modes": true, "most_imaginary_frequency_cm-1": -137, "most_imaginary_at": "Γ", "highest_frequency_cm-1": 2145, "optical_frequencies_at_gamma_cm-1": [-137, -137, -137, 93, 93, 93, 101, 101, 101, 108, 108, 108, 650, 650, 650, 688, 688, 688, 708, 708, 708, 1743, 1743, 1743, 2119, 2119, 2145], "frequencies_at_zone_boundary_cm-1": {"X": [-133, -108, -108, 40, 40, 74, 82, 83, 83, 89, 89, 102, 127, 127, 137, 648, 649, 649, 687, 687, 689, 707, 707, 708, 1745, 1745, 1758, 2119, 2129, 2143], "L": [-132, -131, -131, 64, 64, 71, 71, 74, 81, 100, 100, 108, 118, 118, 130, 649, 649, 650, 687, 687, 689, 707, 707, 712, 1754, 1754, 1845, 2116, 2116, 2142]}, "dispersion_cm-1": {"(ζ, 0, 0)": {"ζ = 0": [-137, -137, -137, 0, 0, 0, 93, 93, 100, 101, 101, 108, 108, 108, 139, 650, 650, 650, 688, 688, 688, 708, 708, 714, 1743, 1743, 1834, 2119, 2119, 2145], "ζ = 1/2": [-135, -128, -128, 28, 28, 68, 87, 87, 94, 94, 95, 96, 121, 121, 138, 649, 649, 649, 687, 687, 688, 708, 708, 711, 1744, 1744, 1816, 2119, 2121, 2143], "ζ = 1": [-133, -108, -108, 40, 40, 74, 82, 83, 83, 89, 89, 102, 127, 127, 137, 648, 649, 649, 687, 687, 689, 707, 707, 708, 1745, 1745, 1758, 2119, 2129, 2143]}, "(ζ, ζ, 0)": {"ζ = 0": [-137, -137, -137, 0, 0, 0, 93, 93, 100, 101, 101, 108, 108, 108, 139, 650, 650, 650, 688, 688, 688, 708, 708, 714, 1743, 1743, 1834, 2119, 2119, 2145], "ζ = 1/2": [-131, -127, -127, 43, 61, 75, 75, 78, 84, 90, 97, 114, 117, 118, 133, 649, 649, 649, 687, 688, 688, 707, 708, 711, 1748, 1754, 1824, 2116, 2121, 2142], "ζ = 1": [-133, -108, -108, 40, 40, 74, 82, 83, 83, 89, 89, 102, 127, 127, 137, 648, 649, 649, 687, 687, 689, 707, 707, 708, 1745, 1745, 1758, 2119, 2129, 2143]}, "(ζ, ζ, ζ)": {"ζ = 0": [-137, -137, -137, 0, 0, 0, 93, 93, 100, 101, 101, 108, 108, 108, 139, 650, 650, 650, 688, 688, 688, 708, 708, 714, 1743, 1743, 1834, 2119, 2119, 2145], "ζ = 1/4": [-135, -134, -134, 38, 38, 51, 85, 86, 86, 100, 100, 113, 113, 113, 135, 649, 649, 650, 687, 687, 688, 708, 708, 713, 1748, 1748, 1839, 2117, 2117, 2143], "ζ = 1/2": [-132, -131, -131, 64, 64, 71, 71, 74, 81, 100, 100, 108, 118, 118, 130, 649, 649, 650, 687, 687, 689, 707, 707, 712, 1754, 1754, 1845, 2116, 2116, 2142]}}, "density_of_states": {"bin_width_cm-1": 200, "percent_of_modes": [40, 0, 0, 30, 0, 0, 0, 0, 8, 2, 10], "percent_imaginary": 10.0}, "mean_frequency_cm-1": null, "zero_point_energy_meV_per_atom": null, "vibrational_entropy_J_per_K_mol_atoms": null, "isochoric_heat_capacity_J_per_K_mol_atoms": null}, "ground_state": {"method": "r²SCAN", "program": "our DFT code", "energy_above_hull_meV_per_atom": 17, "magnetic_order": "none"}, "notes_on_the_results": {"notes": ["There are imaginary modes at 8 of the 8 wavevectors that were calculated. The lowest calculated mode is 137i cm⁻¹ at Γ. It has 100% of its kinetic energy on H. H moves furthest. So the crystal would distort at 0 K, unless zero-point motion prevents it. Heat can make such a structure stable, which harmonic phonons can't show.", "The optical frequencies at Γ are without the shift of the longitudinal modes, which takes none above the highest.", "The sums over the modes don't count as values, since they need every mode to be real. With every imaginary mode, which is 10.0% of all, taken as a real one of the same size, the sums over the zone give a mean frequency of 643 cm⁻¹, a zero-point energy of 119.6 meV per atom, and at 298 K an entropy of 24.0 and a heat capacity of 15.5 J/(K·mol of atoms). The lowest gap in the spectrum runs from 139 to 647 cm⁻¹."]}, "run_times": {"this_property": ["Our DFT code, r²SCAN single point, 13 runs: from 6 s (10 atoms, 4×4×4 k-mesh) to 36 s (20 atoms, 32 k-points) on 4 vCPUs (Intel Xeon), summing to 4.5 min.", "Our DFT code, r²SCAN single point, 27 runs (40 atoms, 16 k-points): 7 to 29 s each on 16 vCPUs (Intel Xeon), summing to 6.4 min.", "Our DFT code, r²SCAN DFPT permittivity and Born charges with their ground state (10 atoms, 4×4×4 k-mesh, further k-points of its own for the field's response): 23 s on 4 vCPUs (Intel Xeon).", "phonopy, phonon spectrum and thermal properties from given force constants (10 atoms): 2 s on 4 vCPUs (AMD EPYC).", "phonopy, phonon density of states from given force constants (10 atoms): 3 s on 4 vCPUs (AMD EPYC).", "phonopy, phonon dispersion from given force constants (10 atoms): 2 s on 4 vCPUs (AMD EPYC).", "Together these used 2.0 vCPU-hours."]}}